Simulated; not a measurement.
{"formula": "Mg8PdSi2", "space_group": "C2/m", "property": "optical response and colour of a metal", "method": {"name": "r²SCAN", "program": "dft", "known_error": "In our tests on 21 metals, its reflectance near 633 nm missed the measured one by 4 percentage points in the median, but by 19 to 28 in copper, TiN and AuAl₂, and in an earlier test by 38 in VN."}, "notes": ["The spectrum is that of independent particles, without local fields or spin–orbit coupling. The free electrons' damping isn't calculated, but taken as 0.1 eV. The transitions between bands are smeared by 0.1 eV, and their lifetimes, which would smooth peaks and dips, are left out.", "A reflectance is a flat surface's at normal incidence, and the colour is that of its mirror reflection in daylight. They and ε are means over polarisations. The film is free-standing and has that mean ε, and the sunlight is AM1.5G. The sphere is far smaller than the wavelength, and a value for a range is a mean over photon energy.", "The lowest plasmon is taken as the first energy at which ε₁ rises through zero with an ε₂ under 2, or under 5 if that zero is sharp. The strongest peak of energy loss can lie far higher. Over 8 eV ε₁ often grazes zero, so the plasmon can be many eV wide, and another zero could have counted. Its energy hasn't been tested against measurement."], "values": {"unscreened_plasma_energy_of_free_electrons_eV": 3.66, "least_unscreened_plasma_energy_over_polarisations_eV": 3.14, "polarisation_of_plasmon_and_onset": "in the direction in which the crystal conducts best", "lowest_plasmon_eV": 12.85, "interband_onset_eV": null, "reflectance_percent": {"450 nm": 68, "550 nm": 61, "633 nm": 60, "650 nm": 60}, "permittivity_at_633_nm": {"ε1": -0.68, "ε2": 29}, "interband_ε2": {"0.5 eV": 41, "0.75 eV": 39, "1 eV": 41, "1.25 eV": 41, "1.5 eV": 34, "2 eV": 29, "3 eV": 16, "5 eV": 3.6}, "plasmonic_quality_−ε1/ε2_at_633_nm": 0.02, "colour_CIELAB": {"L*": 83, "a*": 1, "b*": -5, "C*": 5}, "sunlight_absorbed_by_an_opaque_piece_percent": 37, "daylight_through_a_10_nm_film_percent": 15, "width_of_hyperbolic_range_eV": 0.0, "absorption_of_a_small_sphere_in_water_um2_per_um3": {"400 to 700 nm": 10, "700 to 1350 nm": 3.8}, "mean_interband_ε2_from_800_to_2500_nm": 39}, "structure": {"cell": {"a": 15.999, "b": 4.392, "c": 6.58, "beta": 112.13}, "sites": [["Mg", "4i", 0.0916, 0, 0.4448], ["Mg", "4i", 0.1639, 0, 0.9455], ["Mg", "4i", 0.3091, 0, 0.7138], ["Mg", "4i", 0.4707, 0, 0.2008], ["Pd", "2a", 0, 0, 0], ["Si", "4i", 0.3184, 0, 0.3127]], "relaxed_in": "r²SCAN", "starting_structure": "a calculated one from the Alexandria database"}, "ground_state": {"method": "r²SCAN", "program": "dft", "energy_above_hull_meV_per_atom": 93, "magnetic_order": "none"}, "notes_on_the_results": {"notes": ["The free electrons' plasma energy is 3.66 eV (3.9 along b, 3.8 at 6° from a and 3.1 nearly perpendicular to the ab plane). The plasmon is given for light polarised in the direction in which the crystal conducts best. That polarisation's ε₁ first rises through zero at 0.90 eV, but with an ε₂ of 30 that is too damped to count as a plasmon. The lowest zero that is sharp, or has little loss, is the plasmon at 12.85 eV.", "For light polarised in the direction in which the crystal conducts best, the ε₂ of the transitions between bands is already over 1 at 0.3 eV, the lowest energy that is looked at, so no onset is given. A clear window, in which it stays under 1 just above the plasmon, is looked for only where the plasmon lies under 5 eV.", "At 633 nm, by axis, ε is −7.7 + 25i at 34° from a, −1.4 + 34i at 12° from c and 7.1 + 27i along b. Depending on the polarisation, the reflectance runs from 55 to 63%, a contrast of 8 points.", "The absorption of a small sphere of it in water has no strong, clear peak between 0.5 and 5 eV, but rises to 107 μm² per μm³ by 5 eV. The sphere's plasmon needs ε₁ near −3.5 and a small ε₂.", "From 1.18 eV to 2.52 eV, ε₁ is negative for one polarisation and positive for another, and that is the widest of several such stretches. But to count as hyperbolic it has to be larger in size than ε₂ in both, and no such range is 0.05 eV wide. Within that stretch it comes nearest at 1.46 eV, where ε is −13 + 38i at 12° from a and 8.2 + 27i along b."]}, "run_times": {"this_property": ["r²SCAN single point with independent-particle optics (11 atoms, 336 k-points, 122 bands, k·p interpolation between the k-points): 42 s on 16 vCPUs (AMD EPYC)."]}}